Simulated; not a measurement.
{"formula": "PdIn", "space_group": "Cmcm", "property": "relaxed structure and formation energy", "method": {"name": "r²SCAN", "program": "dft", "known_error": "On alloys and other crystals with few anions or none in our tests, it missed measured formation enthalpies by 0.05 eV per atom and volumes by 1.5% on average. Its competing phases and elements may have used any of our builds. Put on one zero, their energies agreed within 0.13 meV per atom in nine of ten, but about one magnetic run in fifty ended in another state."}, "notes": ["A learned potential took the relaxation's first steps, and DFT finished it. No distortion of lower symmetry was looked for, except any that an order of spins or orbitals brings, so the crystal may be unstable against one.", "The hull is built from a list of measured and predicted phases of these elements, in the same method. Most of those were relaxed by a learned potential and then loosely by DFT, which in a few left the potential's cell as it was.", "In our tests the cohesive energies of 22 transition metals missed by 0.4 eV per atom on average, and a compound carries its elements' errors in proportion.", "The states at the Fermi level are averaged over about 0.1 eV.", "A label such as Pd1 counts that element's sites, in the structure's order.", "The formation energy is relative to fcc Pd (ferromagnetic in r²SCAN, unlike the real metal; the moments lower that metal by about 10 meV per Pd atom) and tetragonal In."], "caution": "Some of these results are doubtful; see the notes after them.", "values": {"formation_energy_eV_per_atom": -0.52, "energy_above_hull_meV_per_atom": 52, "cohesive_energy_eV_per_atom": 3.77, "band_gap_eV": 0.0, "states_at_fermi_level_per_eV_per_atom": 0.33, "unenhanced_sommerfeld_coefficient_mJ_per_K2_per_mol_of_atoms": 0.77, "density_g_per_cm3": 10.25, "volume_Å3_per_atom": 17.93, "magnetic_order": "none", "dimensions_of_bonding": 3, "is_polar": false, "nearest_neighbours_Å": {"Pd–In": 2.74}, "neighbours": {"Pd1": "8 In (4 at 2.80, 2 at 2.86 and 2 at 2.87 Å) and 4 Pd (2 at 3.12 and 2 at 3.21 Å)", "Pd2": "7 In (1 at 2.74, 2 at 2.79 and 4 at 2.81 Å) and 4 Pd (2 at 3.12 and 2 at 3.21 Å)", "In1": "8 Pd (2 at 2.79, 4 at 2.80 and 2 at 2.86 Å) and 4 In (2 at 3.19 and 2 at 3.21 Å)", "In2": "7 Pd (1 at 2.74, 4 at 2.81 and 2 at 2.87 Å) and 2 In at 3.21 Å"}, "lowest_mixture_of_other_formulas": [{"formula": "Pd13In9", "space_group": "P-3m1", "share_of_atoms": 0.524, "formation_energy_eV_per_atom": -0.588, "structure_is_by_analogy": true}, {"formula": "Pd2In3", "space_group": "P-3m1", "share_of_atoms": 0.476, "formation_energy_eV_per_atom": -0.556, "structure_is_from": "the Materials Project"}], "energy_above_that_mixture_meV_per_atom": 52}, "measured": ["Measured on InPd (B2, Pm-3m): band gap 0 eV (a metal, no gap).", "Measured on PdIn (Pm-3m): formation enthalpy -122.8 kJ/mol (powder, 320 K, liquid-tin solution calorimetry).", "Measured on PdIn (Pm-3m): formation enthalpy -122.8 kJ/mol, or -0.6364 eV/atom (powder, 320 K, liquid-tin solution calorimetry)."], "structure": {"cell": {"a": 3.207, "b": 19.537, "c": 4.577}, "sites": [["Pd", "4c", 0, 0.0646, 0.25], ["Pd", "4c", 0, 0.8266, 0.25], ["In", "4c", 0, 0.4431, 0.25], ["In", "4c", 0, 0.6862, 0.25]], "relaxed_in": "r²SCAN", "before_relaxation": {"source": "a calculated one from the Alexandria database", "space_group": "Cmcm", "cell": {"a": 3.278, "b": 19.665, "c": 4.586}, "sites": [["Pd", "4c", 0, 0.0644, 0.25], ["Pd", "4c", 0, 0.8272, 0.25], ["In", "4c", 0, 0.443, 0.25], ["In", "4c", 0, 0.6866, 0.25]]}}, "notes_on_the_results": {"notes": ["Another structure of this formula, one built by analogy with a form of PdAl, in space group P2_13, lies 52 meV per atom below the crystal. That structure has a formation energy of −0.573 eV per atom and 17.9 Å³ per atom, and is listed with 8 atoms in its primitive cell. On its own mesh of k-points, that structure's gap is zero in r²SCAN.", "Another structure of this formula, one from the Materials Project in space group Pm-3m, lies 46 meV per atom below the crystal.", "No lower state came from starting with parallel spins."]}, "run_times": {"relaxation_and_ground_state": ["The learned potential PET-MAD, first guess at the structure, which DFT may not use (8 atoms): 14 s on 4 vCPUs (AMD EPYC).", "r²SCAN single point, 5 runs (8 atoms): from 13 s (336 k-points, light settings) to 39 s (336 k-points, spin-polarised, light settings) on 4 vCPUs (Intel Xeon), summing to 1.9 min.", "r²SCAN relaxation, 2 runs (8 atoms): 16 s (336 k-points, 6 steps) and 19 s (640 k-points, 5 steps) on 16 vCPUs (Intel Xeon).", "r²SCAN single point with band energies (8 atoms, 384 k-points, bands at 281 k-points): 13 s on 16 vCPUs (Intel Xeon).", "Together these used 22 vCPU-minutes."]}}